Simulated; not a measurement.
{"formula": "Sr3Al2Ge4", "space_group": "C2/m", "property": "plasma frequency and Fermi velocity", "method": {"name": "r²SCAN", "program": "The DFT code and BoltzTraP2 26.3.1", "known_error": "In our tests on 28 metals, its plasma frequencies missed the measured ones by 13% in the median and were mostly too high, most of all in the magnets Fe and FeSn, at 1.7 and 2.6 times the measured."}, "notes": ["BoltzTraP2 interpolated the bands from 264 irreducible k-points. The sums over the Fermi surface are at 300 K, without spin–orbit coupling. The plasma frequency is Drude's, unscreened. All electrons are taken to have one mean free path λ, which isn't calculated. Correlations that make electrons heavier are left out.", "The remaining notes are on the crystal's structure and ground state.", "A crystal with this formula and space group has been made, but this one began from another, predicted structure, and needn't have the same arrangement of atoms."], "caution": "The crystal's structure or ground state is in some doubt; see the notes after the results.", "values": {"plasma_frequency_eV": 3.69, "rms_fermi_velocity_1e5_m_per_s": 5.87, "resistivity_times_mean_free_path_1e-16_ohm_m2": 22.3, "lowest_plasma_frequency_eV": 2.08, "highest_plasma_frequency_eV": 4.58, "resistivity_times_mean_free_path_along_best_axis_1e-16_ohm_m2": 14.8, "resistivity_times_mean_free_path_along_worst_axis_1e-16_ohm_m2": 58.6}, "structure": {"cell": {"a": 12.047, "b": 4.321, "c": 8.817, "beta": 96.31}, "sites": [["Sr", "2a", 0, 0, 0], ["Sr", "4i", 0.3357, 0, 0.3298], ["Al", "4i", 0.3895, 0, 0.7252], ["Ge", "4i", 0.0644, 0, 0.3922], ["Ge", "4i", 0.2928, 0, 0.9584]], "relaxed_in": "r²SCAN", "starting_structure": "a calculated one from the Alexandria database"}, "ground_state": {"method": "r²SCAN", "program": "dft", "energy_above_hull_meV_per_atom": 76, "magnetic_order": "none"}, "notes_on_the_results": {"notes": ["The plasma frequency is 4.58 eV along b, 3.93 at 20° from [10−1] and 2.08 at 2° from [101], with a root mean square of 3.69. On their own k-mesh, these sums have 0.38 states per eV and atom at the Fermi level.", "The resistivity times λ is 14.8 × 10⁻¹⁶ Ω m² along b, 20.0 at 20° from [10−1] and 58.6 at 3° from [101], with a harmonic mean of 22.3.", "The remaining notes are on the crystal's structure and ground state.", "Another structure of this formula, one from the Materials Project in space group C2/m too but with its atoms arranged differently, lies 76 meV per atom below the crystal."]}, "run_times": {"this_property": ["r²SCAN single point with band energies, 3 runs (9 atoms, 200 k-points): from 8 s (bands at 112 k-points) to 14 s (bands at 320 k-points) on 16 vCPUs (AMD EPYC), summing to 35 s.", "BoltzTraP2, band interpolation and Boltzmann transport, 2 runs (9 atoms, 4 bands): 4 s (112 irreducible k-points) and 5 s (264 irreducible k-points) on 4 vCPUs (AMD EPYC).", "Together these used 9.9 vCPU-minutes."]}}